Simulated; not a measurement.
{"material": "amorphous Hf₅₄La₄₆ oxide", "family": "optical oxide films and glasses", "design": {"base": "Hf", "second": "La", "second_percent": 46, "third": null, "third_percent": 0, "fourth": null, "fourth_percent": 0}, "nominal_atomic_percent": {"Hf": 19.49, "La": 16.61, "O": 63.9}, "method": "One cell of this glass, which learned potentials quenched from the melt and DFT then relaxed. One cell's values scatter about the glass's. Springs kept the hot anions from pairing. So fast a quench leaves more disorder than a real glass has, and the composition may really crystallise or unmix. VASP then calculated the cells in r²SCAN+rVV10 at one k-point, without spin. A cell counts as relaxed if no force is over 0.15 eV/Å. A learned potential proposes how the ions follow a strain or a field, and directions in which it slides are pinned. That can leave one cell's modulus a fifth too high. The moduli are Voigt's averages, an upper bound. Neighbours are counted within 1.32 times the cation's usual distance to its three nearest anions, and their means are over the cations. The mean bond length averages each kind of bond's median. The formation energy is from the elements' crystals and molecules, whose runs had their own cutoff and k-meshes, with no correction. The electrons' responses are plain r²SCAN's. The spectrum is of independent electrons on a finer mesh, with the empty bands raised by HSE06's shift. Tauc's line is fitted where α is 30,000 to 200,000 per cm, and no gap is given where it ends well below the cells' lowest transitions. The index is at 633 nm, from ε∞ in a finite field, with that spectrum's dispersion.", "check_against_measurements": {"summary": "Against measurements on dense films and bulk glasses of oxides and oxynitrides, this method's mean error, and its root-mean-square error in a change, were: density 1% low and 5% (45 cases); Young's modulus 18% low and 21% (29 cases); index 1% high and 3% (34 cases); dielectric constant κ 3% low and 37% (76 cases); Tauc gap 13% low and 23% (31 cases, and 1 with no value). Over amorphous materials of all sorts, they were 1% high and 2% for 50 bond lengths, and 1% high and 13% for 53 coordination numbers. No formation energy or thermal conductivity was compared.", "properties": {"density": {"bar": "met", "least_change_taken_as_resolved": "12%"}, "Young's modulus": {"bar": "missed, with an error in a change of 21% (23% among films), against a bar of 11% and 64% for predicting no change", "least_change_taken_as_resolved": "26%"}, "refractive index": {"bar": "missed, with an error in a change of 4.1% among films, against a bar of 3.5% and 19% for predicting no change", "least_change_taken_as_resolved": "7%"}, "dielectric constant κ": {"bar": "missed, with an error in a change of 37% (45% among films), against a bar of 15% and 90% for predicting no change", "least_change_taken_as_resolved": "57%"}, "Tauc gap": {"bar": "missed, with an error in a change of 23%, against a bar of 9% and 39% for predicting no change", "least_change_taken_as_resolved": "26%"}, "mean bond length": {"bar": "missed, with an error in a change of 2.7% among films, against a bar of 2% and 22% for predicting no change", "least_change_taken_as_resolved": "4%"}, "mean coordination number": {"bar": "missed, with an error in a change of 13% (15% among films), against a bar of 10% and 69% for predicting no change", "least_change_taken_as_resolved": "17%"}}}, "known_limit": "In the comparison with measurements, five of nine films with much La or Zr had a calculated κ of 1.6 to 1.8 times the measured one, though two of LaLuO₃ had a third too little. So a rise in κ that comes from adding either may not be real.", "atoms_in_the_cell": {"Hf": 19, "La": 16, "O": 62}, "density_g_per_cm3": 7.931, "youngs_modulus_gpa": 118.021, "mean_coordination": 6.571, "mean_bond_length_angstrom": 2.3, "formation_energy_ev_per_atom": -3.781, "bulk_modulus_gpa": 109.244, "shear_modulus_gpa": 44.707, "failures": [], "structure_from_the_learned_potential": {"cubic_cell_side_angstrom": 11.17, "positions_angstrom": {"Hf": [[7.599, 0.345, 9.28], [7.43, 5.15, 7.999], [1.956, 4.495, 6.758], [0.282, 1.736, 1.0], [0.814, 10.044, 2.212], [5.236, 5.063, 5.678], [9.702, 1.071, 4.105], [4.714, 5.918, 9.191], [6.202, 3.271, 10.817], [7.399, 2.281, 6.023], [8.101, 6.421, 11.151], [1.246, 3.628, 3.305], [5.466, 9.343, 10.258], [11.13, 6.926, 8.816], [9.558, 3.087, 9.329], [10.323, 6.636, 2.503], [4.469, 9.161, 2.795], [6.276, 0.859, 2.733], [0.46, 1.571, 7.297]], "La": [[2.026, 7.304, 4.315], [2.38, 7.612, 0.174], [1.979, 3.899, 10.252], [8.389, 9.883, 1.164], [0.076, 10.343, 9.779], [10.515, 9.332, 5.726], [4.377, 1.731, 8.033], [4.387, 4.868, 2.106], [8.206, 8.305, 8.379], [6.329, 10.277, 5.886], [7.341, 7.269, 4.124], [2.943, 9.355, 7.7], [8.525, 3.664, 2.188], [2.94, 0.861, 4.497], [9.849, 5.096, 5.717], [3.407, 0.501, 0.384]], "O": [[8.882, 10.174, 9.896], [4.386, 2.456, 10.462], [5.732, 5.463, 3.793], [3.207, 5.419, 5.493], [8.457, 4.702, 9.844], [6.647, 4.968, 0.756], [10.643, 7.309, 4.501], [6.534, 9.955, 2.754], [1.731, 9.909, 0.405], [2.331, 2.407, 6.958], [7.363, 5.361, 5.913], [1.624, 8.843, 5.911], [4.033, 10.779, 9.446], [8.723, 2.898, 4.628], [9.551, 5.421, 1.081], [0.145, 0.954, 5.436], [3.122, 3.122, 3.692], [8.618, 7.697, 2.03], [0.547, 8.03, 1.938], [0.95, 5.521, 2.953], [3.719, 7.211, 2.423], [10.136, 2.871, 0.047], [9.876, 1.173, 8.515], [8.439, 3.389, 7.468], [10.412, 8.736, 7.934], [5.429, 6.221, 7.277], [4.208, 7.876, 9.445], [5.863, 4.127, 9.016], [1.387, 1.418, 10.528], [3.831, 5.442, 11.006], [8.975, 5.47, 3.607], [0.734, 6.017, 7.116], [10.587, 11.053, 0.907], [1.68, 3.335, 1.311], [6.488, 11.073, 10.937], [0.198, 3.441, 8.322], [0.662, 3.822, 5.297], [3.222, 4.759, 8.343], [6.039, 2.568, 1.646], [6.479, 9.866, 8.46], [4.351, 9.324, 0.752], [8.042, 8.63, 5.89], [6.692, 1.109, 7.576], [5.551, 3.233, 6.303], [1.556, 0.796, 2.421], [4.338, 0.183, 2.683], [9.598, 7.372, 10.186], [9.226, 6.176, 7.753], [10.691, 2.546, 2.86], [4.084, 11.122, 6.388], [7.019, 8.304, 11.106], [5.201, 8.527, 4.588], [1.381, 8.343, 9.276], [2.518, 9.574, 3.36], [8.475, 0.46, 5.59], [1.288, 11.108, 7.917], [6.116, 1.27, 4.619], [10.355, 10.358, 3.493], [8.309, 1.013, 2.529], [6.785, 6.534, 9.402], [7.73, 2.162, 10.15], [0.941, 5.92, 10.259]]}}, "structure_relaxed_by_dft": {"cubic_cell_side_angstrom": 11.142, "positions_angstrom": {"Hf": [[7.571, 0.358, 9.271], [7.416, 5.132, 7.967], [1.957, 4.481, 6.749], [0.276, 1.736, 0.99], [0.804, 10.01, 2.198], [5.237, 5.068, 5.643], [9.671, 1.058, 4.075], [4.717, 5.895, 9.175], [6.162, 3.239, 10.801], [7.388, 2.263, 6.006], [8.098, 6.405, 11.138], [1.226, 3.592, 3.322], [5.443, 9.332, 10.242], [11.095, 6.918, 8.78], [9.544, 3.091, 9.296], [10.308, 6.6, 2.486], [4.443, 9.118, 2.809], [6.245, 0.835, 2.72], [0.447, 1.589, 7.238]], "La": [[2.005, 7.275, 4.326], [2.384, 7.594, 0.172], [1.956, 3.885, 10.233], [8.388, 9.86, 1.173], [0.083, 10.338, 9.733], [10.474, 9.33, 5.721], [4.359, 1.752, 8.02], [4.348, 4.821, 2.121], [8.171, 8.287, 8.39], [6.313, 10.25, 5.879], [7.345, 7.265, 4.099], [2.937, 9.34, 7.692], [8.47, 3.652, 2.189], [2.9, 0.829, 4.529], [9.826, 5.092, 5.709], [3.404, 0.511, 0.408]], "O": [[8.865, 10.176, 9.892], [4.338, 2.447, 10.42], [5.742, 5.456, 3.751], [3.203, 5.414, 5.478], [8.491, 4.721, 9.781], [6.67, 4.926, 0.744], [10.589, 7.317, 4.474], [6.519, 9.901, 2.77], [1.736, 9.89, 0.406], [2.344, 2.393, 6.912], [7.345, 5.393, 5.887], [1.615, 8.828, 5.913], [4.022, 10.76, 9.436], [8.706, 2.891, 4.607], [9.549, 5.378, 1.07], [0.17, 0.917, 5.373], [3.113, 3.114, 3.701], [8.585, 7.641, 1.972], [0.546, 7.998, 1.909], [0.938, 5.487, 2.983], [3.686, 7.18, 2.427], [10.104, 2.866, 0.044], [9.858, 1.183, 8.45], [8.442, 3.398, 7.421], [10.377, 8.737, 7.926], [5.417, 6.191, 7.269], [4.208, 7.856, 9.425], [5.862, 4.104, 9.002], [1.385, 1.423, 10.492], [3.832, 5.42, 10.988], [8.956, 5.455, 3.589], [0.74, 6.011, 7.076], [10.561, 11.026, 0.897], [1.682, 3.322, 1.324], [6.456, 11.08, 10.94], [0.225, 3.452, 8.299], [0.641, 3.757, 5.315], [3.229, 4.724, 8.321], [5.964, 2.547, 1.649], [6.456, 9.864, 8.443], [4.342, 9.291, 0.768], [8.018, 8.613, 5.895], [6.678, 1.127, 7.569], [5.564, 3.249, 6.28], [1.549, 0.791, 2.416], [4.316, 0.149, 2.711], [9.584, 7.357, 10.162], [9.209, 6.182, 7.721], [10.652, 2.527, 2.846], [4.078, 11.089, 6.381], [7.014, 8.299, 11.037], [5.166, 8.49, 4.606], [1.382, 8.335, 9.247], [2.489, 9.536, 3.363], [8.477, 0.453, 5.589], [1.286, 11.107, 7.862], [6.115, 1.264, 4.603], [10.289, 10.312, 3.449], [8.274, 1.006, 2.506], [6.774, 6.503, 9.389], [7.711, 2.184, 10.119], [0.942, 5.916, 10.22]]}}, "run_times": ["melt and quench on the learned potential PET-MAD-S 1.6 (with VASP's single points, to correct its pressure), 6 runs (97 atoms): 4,872 to 12,311 s each on 4 vCPUs (AMD EPYC, Intel Xeon).", "r²SCAN+rVV10 relaxation in VASP, 6 runs (97 atoms): 567 to 5,102 s each on 16 vCPUs (AMD EPYC, Intel Xeon).", "r²SCAN response to a field in VASP, 4 runs (97 atoms): 1,496 to 4,645 s each on 16 vCPUs (AMD EPYC, Intel Xeon).", "r²SCAN+rVV10 force constants in VASP, 4 runs (97 atoms): 1,140 to 1,672 s each on 16 vCPUs (AMD EPYC, Intel Xeon).", "r²SCAN+rVV10 elastic constants in VASP, 6 runs (97 atoms): 1,439 to 3,985 s each on 16 vCPUs (AMD EPYC, Intel Xeon).", "HSE06 levels in VASP, 4 runs (97 atoms): 322 to 660 s each on 16 vCPUs (AMD EPYC, Intel Xeon).", "r²SCAN optical spectrum in VASP, 4 runs (97 atoms): 1,257 to 1,383 s each on 16 vCPUs (AMD EPYC)."]}